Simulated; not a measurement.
{"formula": "Rb2Ti(IO3)6", "space_group": "R-3", "property": "Bader charges", "method": {"name": "r²SCAN, with Bader's analysis of the density", "program": "our DFT code", "known_error": "In our tests on over 100 crystals, our DFT code's and VASP's mean charges of an element differed by 0.01 e in the median, and by about 0.3 e at most, in perchlorates, where our DFT code's match a calculation with all the electrons."}, "notes": ["A Bader charge is not an oxidation state: in a salt it's usually smaller, and in an alloy it also counts how the atoms share the space.", "Our own script averages the atoms' charges, and gives any maximum of the density on a bond between two like atoms of a non-metal or metalloid to those atoms.", "The values leave out spin–orbit coupling.", "The remaining notes are on the crystal's structure and ground state.", "In a wide-gap oxide of Ti, V, Nb, Ta, Mo or W, the gap in r²SCAN is typically 0 to 15% below the measured edge of absorption, by our tests."], "structure": {"cell": {"a": 11.476, "c": 11.471}, "sites": [["Rb", "6c", 0, 0, 0.3316], ["Ti", "3a", 0, 0, 0], ["I", "18f", 0.0194, 0.4035, 0.7761], ["O", "18f", 0.0443, 0.5736, 0.3612], ["O", "18f", 0.0569, 0.1542, 0.1037], ["O", "18f", 0.0634, 0.5408, 0.1235]], "relaxed_in": "r²SCAN", "starting_structure": "a measured one from the Crystallography Open Database"}, "values": {"mean_charges_e": {"Rb": 0.9, "Ti": 2.41, "I": 2.72, "O": -1.14}, "mean_basin_volumes_Å3": {"Rb": 25.1, "Ti": 6.9, "I": 16.6, "O": 15.5}}, "ground_state": {"method": "r²SCAN", "program": "our DFT code", "energy_above_hull_meV_per_atom": 0, "magnetic_order": "none"}, "run_times": {"this_property": ["Our DFT code, r²SCAN single point with Bader charges (27 atoms, 100 k-points): 14 s on 16 vCPUs (AMD EPYC)."]}}